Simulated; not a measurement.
{"title": "On β-ZrF₄(100) with one added ZrF₄ unit, one Zr atom takes 1 PMe₃", "sort": "ligand addition", "process": "A model of a step in thermal atomic layer etching. Materials and reagents are varied systematically, so this pair needn't be a known or workable etch.", "surface": "β-ZrF₄(100) with one added ZrF₄ unit. The reacting atom is the added Zr. As prepared it has 6 F as neighbours, of which 2 F are terminal. But the starting surface here is a rebuilt form that a search found, 0.06 eV below the prepared one in r²SCAN+rVV10, in which the Zr atom has 6 F as neighbours.", "notation": "Each energy is that of its equation's right side less the left, so it's negative where energy is released. What isn't in square brackets is a gas. PMe₃ is trimethylphosphine.", "series": [{"series": "On fluorides and fluorinated surfaces, a metal atom takes 1 PMe₃", "what_changes": "the surface", "here": "β-ZrF₄(100) with one added ZrF₄ unit"}, {"series": "On surfaces of ZrF₄, a metal atom takes 1 PMe₃", "what_changes": "the face or the site", "here": "β-ZrF₄(100) with one added ZrF₄ unit"}, {"series": "On β-ZrF₄(100) with one added ZrF₄ unit, one Zr atom takes 1 of a neutral base", "what_changes": "the ligand", "here": "PMe₃"}, {"series": "On β-ZrF₄(100) with one added ZrF₄ unit, one Zr atom takes one PMe₃ after another", "what_changes": "their number", "here": 1}], "method": {"slab": "The slab was cut from the crystal, at r²SCAN+rVV10's lattice, as a stoichiometric and nonpolar one whose ending the learned potential PET-MAD chose. Both its sides were relaxed in r²SCAN+rVV10 before its lowest atoms were held. One formula unit was then put on top, in the lowest place that the potential found, as a model of a rough surface. A search with that potential then led to a lower form of its top, which DFT confirmed and relaxed. For this record DFT relaxed all but the 54 held atoms of the slab's 165 (Zr₃₃F₁₃₂), in a periodic cell of 12.59 by 12.59 Å at 75° (1.54 nm²) that is 35 Å high.", "dft": "Plane-wave PAW DFT in our DFT code, with a cutoff of 570 eV (around which the plane waves fade out), the Γ point alone, Gaussian smearing of 0.02 eV and a dipole correction. Each gas is one molecule in a box, at the same cutoff. Structures were converged on r²SCAN+rVV10's own forces, to 0.03 eV/Å unless a doubt says otherwise, by our optimiser, in which a learned potential only chooses the next point. Each energy is then a single point with a search for lower electronic states, magnetic ones included. The values in HSE06-D3(BJ), rev-vdW-DF2, RPBE and ωB97M-V are such single points on r²SCAN+rVV10's structures, and not those methods' own minima or saddles. RPBE has no dispersion term, so can put a state that dispersion binds, as it does a large adsorbed molecule, far too high.", "search": "Each changed surface was searched with the potential PET-MAD-S 1.6, learned from r²SCAN without spin, with D3(BJ) added, in 192 to 480 relaxations from random starts, short hot dynamics, ligands placed anew and hops of anions. Only forms in which every ligand is whole and bonded to the reacting atom, and no other metal atom has moved by over 1.6 Å, were counted. Those counts include a deeper search, from new starts and with more moves of anions, for the surface without its Zr atom and 4 F. The vacancy was also searched without the limit on moves, which gained 0.1 eV at most. More starts were then made from these states' forms and their relatives' (with other ligands, or more or fewer, on this slab or a like one), and most were first relaxed and ranked with a second learned potential. Such a start led DFT to the given form of [the starting surface]. This record's counts and times leave out that ranking, and the starts that weren't kept. Molecules' shapes and spins were searched with the learned potential OrbMol-v2. DFT relaxed the lowest one or few of each, and its own lowest is given. A lower form may exist.", "crystal": "The bulk crystal is ZrF₄ in the space group C2/c, relaxed in r²SCAN+rVV10, with a 3×3×4 mesh of k-points."}, "known_errors": ["This sort of step hasn't been checked against measurements on surfaces.", "A search with twice the effort and another seed led DFT to a form of one of the changed surfaces over 0.1 eV lower in 11 of 46 repeated cases (by up to 1.33 eV). Those repeats were made without any deeper search. On halides, slabs with 1.5 to 2.1 times the atoms changed 12 cases' energies by 0.076 eV on average (2.1% of their mean size), and by at most 0.22. VASP, on the same structures and where it found the same total moments, changed 26 cases' energies by 0.035 eV on average (1.3% of their mean size), and by at most 0.18. A finer k-mesh changed 24 cases' energies by 0.007 eV on average (0.2% of their mean size), and by at most 0.08.", "With two or more ligands on the atom, one search alone can miss a far lower form. ", "Molecules and crystals passed our check of the changes between like cases, against measured or tabulated enthalpies, which include the vibrations that these energies lack. r²SCAN+rVV10's mean errors, with their shares of the enthalpies' mean size, were 0.17 eV (5%) for 19 sublimations of halides, 0.10 eV (9%) for 13 gaseous dimers and adducts, 0.31 eV (33%) for 9 gas reactions that each exchange two to four F for Cl (half of it from InF₃ alone) and 0.33 eV (35%) for 4 reactions that form gaseous acetylacetonates. In the first two groups its values mostly lie above the enthalpies. On r²SCAN+rVV10's structures the four shares were 4, 8, 50 and 52% in HSE06-D3(BJ); 11, 10, 39 and 46% in rev-vdW-DF2; 43, 42, 41 and 53% in RPBE; 4, 5, 35 and 24% in ωB97M-V.", "Energies are electronic ones, extrapolated to no smearing, with no zero-point, thermal or entropy terms and no spin–orbit coupling. They hold for this slab and coverage, and the slab's size wasn't varied for this case.", "These are differences between minima. No barrier was calculated, nor any decomposition of the ligands, and each gas is the one written molecule, though some would condense or form larger ones."], "values": [{"quantity": "energy to take up the last ligand", "definition": "[the starting surface] + PMe₃ → [the surface with 1 PMe₃ on its Zr atom]", "eV": {"r²SCAN+rVV10": -1.43, "HSE06-D3(BJ)": -1.62, "rev-vdW-DF2": -1.42, "RPBE": -1.27, "ωB97M-V": -1.32}, "agreement": "The 4 methods with dispersion agree on the sign, and span 0.30 eV, or 21% of r²SCAN+rVV10's value. RPBE, without dispersion, has the same sign as r²SCAN+rVV10."}, {"quantity": "energy for the atom to leave with its ligands", "definition": "[the surface with 1 PMe₃ on its Zr atom] → [the surface without its Zr atom and 4 F] + ZrF₄(PMe₃)", "eV": {"r²SCAN+rVV10": 2.62, "HSE06-D3(BJ)": 2.25, "rev-vdW-DF2": 1.85, "RPBE": -0.12, "ωB97M-V": 2.58}, "agreement": "The 4 methods with dispersion agree on the sign, and span 0.77 eV, or 29% of r²SCAN+rVV10's value. RPBE, without dispersion, has the opposite sign to r²SCAN+rVV10."}, {"quantity": "energy for the atom to leave as its plain halide", "definition": "[the starting surface] → [the surface without its Zr atom and 4 F] + ZrF₄", "eV": {"r²SCAN+rVV10": 2.1, "HSE06-D3(BJ)": 1.54, "rev-vdW-DF2": 1.21, "RPBE": -0.87, "ωB97M-V": 2.12}, "agreement": "The 4 methods with dispersion agree on the sign, and span 0.91 eV, or 43% of r²SCAN+rVV10's value. RPBE, without dispersion, has the opposite sign to r²SCAN+rVV10."}, {"quantity": "energy of the whole removal from this site", "definition": "[the starting surface] + PMe₃ → [the surface without its Zr atom and 4 F] + ZrF₄(PMe₃)", "eV": {"r²SCAN+rVV10": 1.18, "HSE06-D3(BJ)": 0.63, "rev-vdW-DF2": 0.42, "RPBE": -1.39, "ωB97M-V": 1.26}, "agreement": "The 4 methods with dispersion agree on the sign, and span 0.84 eV, or 71% of r²SCAN+rVV10's value. RPBE, without dispersion, has the opposite sign to r²SCAN+rVV10."}, {"quantity": "energy of the whole removal from the bulk crystal", "definition": "[one Zr atom's share of the bulk crystal] + PMe₃ → ZrF₄(PMe₃)", "eV": {"r²SCAN+rVV10": 1.67, "HSE06-D3(BJ)": 1.38, "rev-vdW-DF2": 1.1, "RPBE": -0.14, "ωB97M-V": 1.76}, "agreement": "The 4 methods with dispersion agree on the sign, and span 0.66 eV, or 40% of r²SCAN+rVV10's value. RPBE, without dispersion, has the opposite sign to r²SCAN+rVV10."}], "notes": ["HSE06-D3(BJ), rev-vdW-DF2 and above all RPBE put the prepared surface below the rebuilt one, which shifts their values wherever only one side is rebuilt.", "In the search for the surface with 1 PMe₃ on its Zr atom, the learned potential met a form 1.56 eV below its own lowest, in which a ligand broke up or bonded to another atom than a metal's, and which DFT didn't calculate. That form was passed over, so the state may be metastable."], "states": {"about": "All of these are r²SCAN+rVV10's, unless a key names another method. An atom's number is its place in the cell, and a bonded neighbour is any atom within about 1.3 times the sum of the covalent radii. A slab's gap and edges are those of the whole thin slab at its k-points, surface states and underside included, so they aren't the material's own. Where a molecule has no bound empty level, its LUMO is a state of its box. The dipole is the whole cell's, and is positive where its positive end is on top. Numbers differ from state to state. Positions are those of the reacting atom, its ligands and their bonded neighbours, or of the atoms around a vacancy, with the vacuum along +z.", "each": [{"state": "the starting surface", "formula": "Zr₃₃F₁₃₂", "other_starts_relaxed_by_dft_lie_higher_by_eV": [0.06], "bonded_neighbours_Å": {"Zr161": "F164 1.88, F146 2.00, F165 2.04, F162 2.07, F141 2.07, F163 2.08"}, "bonds_that_tie_it_to_the_surface_Å": {"Zr161": [2.0, 2.04, 2.07, 2.07, 2.08]}, "bader_charges_e": {"Zr161": 2.88}, "gap_eV": {"r²SCAN+rVV10": 5.35, "HSE06-D3(BJ)": 6.89}, "band_edges_from_the_vacuum_eV": {"r²SCAN+rVV10": {"highest_filled": -10.2, "lowest_empty": -4.84}, "HSE06-D3(BJ)": {"highest_filled": -11.37, "lowest_empty": -4.48}}, "dipole_e_Å": 0.36, "positions_Å": "F141 9.02 8.54 17.37; F146 10.94 7.50 18.76; Zr161 9.47 8.69 19.39; F162 7.69 9.72 19.18; F163 10.50 10.39 18.79; F164 9.75 8.88 21.24; F165 8.31 7.00 19.41"}, {"state": "the surface with 1 PMe₃ on its Zr atom", "formula": "Zr₃₃PC₃H₉F₁₃₂", "other_starts_relaxed_by_dft_lie_higher_by_eV": [0.04, 0.08, 0.1], "bonded_neighbours_Å": {"Zr161": "F162 1.90, F164 1.92, F146 2.10, F141 2.19, F165 2.23, F163 2.28, P166 2.74"}, "bonds_that_tie_it_to_the_surface_Å": {"Zr161": [2.1, 2.19, 2.23, 2.28]}, "ligands'_bonds_to_metal_atoms_Å": ["PMe₃: P166–Zr161 2.74"], "rise_from_its_starting_place_Å": 0.52, "bader_charges_e": {"Zr161": 2.75, "P166": 1.71, "sum over the ligands": 0.27}, "gap_eV": {"r²SCAN+rVV10": 2.66, "HSE06-D3(BJ)": 3.59}, "band_edges_from_the_vacuum_eV": {"r²SCAN+rVV10": {"highest_filled": -6.94, "lowest_empty": -4.28}, "HSE06-D3(BJ)": {"highest_filled": -7.54, "lowest_empty": -3.95}}, "dipole_e_Å": 0.84, "positions_Å": "F141 8.08 9.59 18.59; F146 10.68 7.67 18.45; Zr161 9.61 8.75 19.91; F162 8.28 9.14 21.22; F163 10.58 10.48 18.78; F164 11.04 9.38 21.02; F165 8.29 7.07 19.27; P166 10.21 6.75 21.68; C167 9.89 7.48 23.31; C168 11.97 6.32 21.72; C169 9.29 5.19 21.70; H170 10.47 8.39 23.41; H171 10.17 6.78 24.10; H172 8.83 7.73 23.40; H173 12.20 5.71 22.60; H174 12.55 7.24 21.75; H175 12.24 5.76 20.82; H176 9.47 4.63 20.79; H177 9.58 4.59 22.56; H178 8.22 5.41 21.75"}, {"state": "PMe₃", "formula": "PC₃H₉", "bader_charges_e": {"P1": 1.6}}, {"state": "the surface without its Zr atom and 4 F", "formula": "Zr₃₂F₁₂₈", "other_starts_relaxed_by_dft_lie_higher_by_eV": [0.28], "bonded_neighbours_Å": {"F141": "Zr21 1.88", "F160": "Zr23 1.87", "Zr21": "F141 1.88, F142 1.91, F114 2.12, F111 2.14, F127 2.17, F110 2.21, F128 2.25", "Zr30": "F147 1.87, F128 2.02, F117 2.04, F134 2.04, F139 2.05, F109 2.12", "Zr26": "F148 1.87, F118 2.07, F122 2.08, F120 2.08, F125 2.10, F126 2.15, F121 2.20", "Zr22": "8 F at 2.07 to 2.14"}, "gap_eV": {"r²SCAN+rVV10": 5.56, "HSE06-D3(BJ)": 7.06}, "dipole_e_Å": 0.02, "positions_Å": "Zr21 5.99 9.62 17.95; Zr22 8.85 8.41 15.14; Zr26 12.36 7.21 17.04; Zr30 7.30 5.73 17.91; F141 6.92 10.15 19.50; F160 11.33 11.30 18.92"}, {"state": "ZrF₄(PMe₃)", "formula": "ZrPC₃H₉F₄", "bonded_neighbours_Å": {"Zr1": "F3 1.92, F4 1.92, F5 1.92, F2 1.92, P6 2.87"}, "bader_charges_e": {"Zr1": 2.72, "F2": -0.72, "F3": -0.71, "F4": -0.72, "F5": -0.72, "P6": 1.66}, "homo_lumo_gap_eV": {"r²SCAN+rVV10": 5.3, "HSE06-D3(BJ)": 6.27}, "positions_Å": "Zr1 8.36 7.98 9.73; F2 7.49 7.52 8.07; F3 8.19 6.32 10.67; F4 7.40 9.15 10.91; F5 10.27 8.16 9.69; P6 8.61 10.45 8.30; C7 9.55 10.33 6.74; C8 7.04 11.21 7.78; C9 9.46 11.79 9.20; H10 9.62 11.30 6.24; H11 9.07 9.61 6.08; H12 10.56 9.97 6.96; H13 7.20 12.14 7.23; H14 6.43 11.42 8.66; H15 6.50 10.52 7.14; H16 8.91 12.01 10.11; H17 10.46 11.46 9.47; H18 9.53 12.70 8.60"}, {"state": "ZrF₄", "formula": "ZrF₄", "bonded_neighbours_Å": {"Zr1": "F5 1.90, F3 1.90, F2 1.90, F4 1.90"}, "bader_charges_e": {"Zr1": 2.75, "F5": -0.69}}]}, "run_times": ["r²SCAN+rVV10 relaxation in our DFT code, with the learned potential PET-MAD choosing the steps, 10 runs (160 to 178 atoms): 61 to 549 s each on 16 vCPUs (AMD EPYC, AMD EPYC 9755, Intel Xeon).", "r²SCAN+rVV10 single point in our DFT code, with a search for lower electronic states, 10 runs (160 to 178 atoms): 142 to 715 s each on 16 vCPUs (AMD EPYC, AMD EPYC 9755, Intel Xeon).", "search for low forms with the learned potential PET-MAD and D3(BJ), 5 runs (160 to 178 atoms): 2,609 to 4,687 s each on 16 vCPUs (AMD EPYC, Intel Xeon).", "search for low forms with the learned potential PET-MAD and D3(BJ) (165 atoms): 3,458 s on 32 vCPUs (AMD EPYC).", "rev-vdW-DF2 single point in our DFT code, with a search for lower electronic states, 4 runs (160 to 178 atoms): 96 to 187 s each on 16 vCPUs (AMD EPYC, AMD EPYC 9755).", "RPBE single point in our DFT code, with a search for lower electronic states, 4 runs (160 to 178 atoms): 77 to 151 s each on 16 vCPUs (AMD EPYC, AMD EPYC 9755).", "HSE06-D3(BJ) single point in our DFT code, with a search for lower electronic states (165 atoms): 23 s on one H100.", "ωB97M-V single point in our DFT code, with a search for lower electronic states, 2 runs (165 to 178 atoms): 79 to 85 s each on one H100.", "HSE06-D3(BJ) single point in our DFT code, with a search for lower electronic states (178 atoms): 1,364 s on 16 vCPUs (AMD EPYC).", "a run of our DFT code that needed more memory (178 atoms): 1,522 s on 16 vCPUs (AMD EPYC).", "search for a molecule's low forms with the learned potential OrbMol-v2, 3 runs (5 to 18 atoms): 13 to 49 s each on 8 vCPUs (AMD EPYC, Intel Xeon).", "r²SCAN+rVV10 relaxation of a molecule in our DFT code, with the learned potential OrbMol-v2 choosing the steps, 3 runs (5 to 18 atoms): 17 to 57 s each on 16 vCPUs (AMD EPYC, Intel Xeon).", "r²SCAN+rVV10 single point of a molecule in our DFT code, with a search for lower electronic states, 2 runs (5 to 13 atoms): 38 to 44 s each on 8 vCPUs (AMD EPYC).", "rev-vdW-DF2 single point of a molecule in our DFT code, with a search for lower electronic states, 2 runs (5 to 13 atoms): 20 to 22 s each on 8 vCPUs (AMD EPYC).", "RPBE single point of a molecule in our DFT code, with a search for lower electronic states, 2 runs (5 to 13 atoms): 12 to 13 s each on 8 vCPUs (AMD EPYC).", "HSE06-D3(BJ) single point of a molecule in our DFT code, with a search for lower electronic states (13 atoms): 32 s on 8 vCPUs (AMD EPYC).", "ωB97M-V single point of a molecule in our DFT code, with a search for lower electronic states (13 atoms): 83 s on 8 vCPUs (AMD EPYC).", "HSE06-D3(BJ) single point in our DFT code, with a search for lower electronic states, 2 runs (160 atoms): 21 to 22 s each on one H200.", "ωB97M-V single point in our DFT code, with a search for lower electronic states, 2 runs (160 atoms): 59 to 61 s each on one H200.", "r²SCAN+rVV10 single point of a molecule in our DFT code, with a search for lower electronic states (18 atoms): 57 s on 16 vCPUs (AMD EPYC).", "rev-vdW-DF2 single point of a molecule in our DFT code, with a search for lower electronic states (18 atoms): 51 s on 16 vCPUs (Intel Xeon).", "RPBE single point of a molecule in our DFT code, with a search for lower electronic states (18 atoms): 27 s on 16 vCPUs (Intel Xeon).", "HSE06-D3(BJ) single point of a molecule in our DFT code, with a search for lower electronic states (18 atoms): 90 s on 16 vCPUs (AMD EPYC 9755).", "ωB97M-V single point of a molecule in our DFT code, with a search for lower electronic states (18 atoms): 303 s on 16 vCPUs (Intel Xeon).", "HSE06-D3(BJ) single point of a molecule in our DFT code, with a search for lower electronic states (5 atoms): 12 s on one H200.", "ωB97M-V single point of a molecule in our DFT code, with a search for lower electronic states (5 atoms): 14 s on one H200.", "r²SCAN+rVV10 single point of the bulk crystal in our DFT code, with a search for lower electronic states (30 atoms): 18 s on 16 vCPUs (AMD EPYC).", "rev-vdW-DF2 single point of the bulk crystal in our DFT code, with a search for lower electronic states (30 atoms): 11 s on 16 vCPUs (AMD EPYC).", "RPBE single point of the bulk crystal in our DFT code, with a search for lower electronic states (30 atoms): 10 s on 16 vCPUs (AMD EPYC).", "HSE06-D3(BJ) single point of the bulk crystal in our DFT code, with a search for lower electronic states (30 atoms): 23 s on one H200.", "ωB97M-V single point of the bulk crystal in our DFT code, with a search for lower electronic states (30 atoms): 36 s on one H200."]}